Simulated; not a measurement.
{"series": "Ions by the loss of NEtMe from Y(NEtMe)2X, in the gas", "what_changes": "the ligand X", "about": "These values are gathered from the members' own records, and the series may have further members that aren't given here. A pair of members is compared in the methods that have both. The methods disagree on it if two put it in opposite orders, each by more than any stated margin, and it's otherwise too close to tell if one is within that margin. Signs are counted likewise. A percentage is null where the mean size is within the margin. Agreement between methods doesn't show that they're right.", "quantities": [{"quantity": "the threshold at 0 K of dissociative attachment, with the electron on what is lost, in eV", "methods_and_checks": ["A threshold is the least energy that an electron has to bring for the parts at rest, with no barrier or resonance calculated, and a negative one means that the step gives out energy. Single points in PySCF, in a triple-zeta basis with diffuse functions (quadruple zeta for CCSD(T)), on ωB97X-D3(BJ) structures, with a shared spin–orbit shift and, unless the value is vertical, zero-point energy. A member may never have been made. Each ion has the lowest form that any start reached. Other isomers weren't searched for, and may lie lower. Thresholds of attachment aren't checked against measurements."], "members": [{"member": "e⁻ + YH(NEtMe)2 → YH(NEtMe) + NEtMe⁻ (X = H)", "ωB97M-V": 3.14, "PBE0-D3(BJ)": 3.04, "r²SCAN-D4": 2.93, "B2GP-PLYP-D3(BJ)": 3.16}, {"member": "e⁻ + Y(NH2)(NEtMe)2 → Y(NH2)(NEtMe) + NEtMe⁻ (X = NH2, amido)", "ωB97M-V": 3.03, "PBE0-D3(BJ)": 2.89, "r²SCAN-D4": 2.8, "B2GP-PLYP-D3(BJ)": 3.03}, {"member": "e⁻ + Y(NEtMe)2(OH) → Y(NEtMe)(OH) + NEtMe⁻ (X = OH, hydroxo)", "ωB97M-V": 2.97, "PBE0-D3(BJ)": 2.83, "r²SCAN-D4": 2.73, "B2GP-PLYP-D3(BJ)": 2.97}], "agreement": {"margin": 0.05, "all methods": {"on_each_member's_sign": {"agree": 3, "disagree": 0}, "on_each_pair's_order": {"agree": 3, "disagree": 0}}, "PBE0-D3(BJ) against ωB97M-V": {"on_each_member's_sign": {"agree": 3, "disagree": 0}, "on_each_pair's_order": {"agree": 3, "disagree": 0}, "mean_difference": -0.127, "mean_absolute_difference_as_percent_of_the_mean_size": 4.2, "mean_absolute_difference_in_changes_between_members_as_percent_of_their_mean_size": 23.5}, "r²SCAN-D4 against ωB97M-V": {"on_each_member's_sign": {"agree": 3, "disagree": 0}, "on_each_pair's_order": {"agree": 3, "disagree": 0}, "mean_difference": -0.227, "mean_absolute_difference_as_percent_of_the_mean_size": 7.4, "mean_absolute_difference_in_changes_between_members_as_percent_of_their_mean_size": 17.6}, "B2GP-PLYP-D3(BJ) against ωB97M-V": {"on_each_member's_sign": {"agree": 3, "disagree": 0}, "on_each_pair's_order": {"agree": 3, "disagree": 0}, "mean_difference": 0.00667, "mean_absolute_difference_as_percent_of_the_mean_size": 0.2, "mean_absolute_difference_in_changes_between_members_as_percent_of_their_mean_size": 11.8}}}, {"quantity": "the threshold at 0 K of dissociative ionisation, in eV", "methods_and_checks": ["A threshold is the least energy that an electron has to bring for the parts at rest, with no barrier or resonance calculated, and a negative one means that the step gives out energy. Single points in PySCF, in a triple-zeta basis with diffuse functions (quadruple zeta for CCSD(T)), on ωB97X-D3(BJ) structures, with a shared spin–orbit shift and, unless the value is vertical, zero-point energy. A member may never have been made. Each ion has the lowest form that any start reached. Other isomers weren't searched for, and may lie lower. The check that follows covers only the members that are marked as within it. On 16 measured thresholds of dissociative ionisation (of halomethanes, three hydrides and three carbonyls), ωB97M-V is off by a mean of 0.25 eV (2.1%), which passes the limit of 3% that was set beforehand, as do its trends."], "members": [{"member": "e⁻ + YH(NEtMe)2 → YH(NEtMe)⁺ (rearranged) + NEtMe + 2 e⁻ (X = H)", "note": "YH(NEtMe)⁺ has 2 new Y–C contacts at a bonding distance (2.60, 2.78 Å) and 2 new Y–H contacts at a bonding distance (2.45, 2.48 Å). So this value isn't comparable with an intact ion's.", "ωB97M-V": 9.04, "PBE0-D3(BJ)": 8.91, "r²SCAN-D4": 8.8, "B2GP-PLYP-D3(BJ)": 9.1}, {"member": "e⁻ + Y(NH2)(NEtMe)2 → Y(NH2)(NEtMe)⁺ (rearranged) + NEtMe + 2 e⁻ (X = NH2, amido)", "note": "Y(NH2)(NEtMe)⁺ has 1 new Y–C contact at a bonding distance (2.78 Å). So this value isn't comparable with an intact ion's.", "ωB97M-V": 8.68, "PBE0-D3(BJ)": 8.53, "r²SCAN-D4": 8.43, "B2GP-PLYP-D3(BJ)": 8.75}, {"member": "e⁻ + Y(NEtMe)2(OH) → Y(NEtMe)(OH)⁺ (rearranged) + NEtMe + 2 e⁻ (X = OH, hydroxo)", "note": "Y(NEtMe)(OH)⁺ has 1 new Y–C contact at a bonding distance (2.75 Å). So this value isn't comparable with an intact ion's.", "ωB97M-V": 8.65, "PBE0-D3(BJ)": 8.5, "r²SCAN-D4": 8.39, "B2GP-PLYP-D3(BJ)": 8.71}], "agreement": {"margin": 0.05, "all methods": {"on_each_member's_sign": {"agree": 3, "disagree": 0}, "on_each_pair's_order": {"agree": 2, "disagree": 0, "too_close_to_tell": 1}}, "PBE0-D3(BJ) against ωB97M-V": {"on_each_member's_sign": {"agree": 3, "disagree": 0}, "on_each_pair's_order": {"agree": 2, "disagree": 0, "too_close_to_tell": 1}, "mean_difference": -0.143, "mean_absolute_difference_as_percent_of_the_mean_size": 1.6, "mean_absolute_difference_in_changes_between_members_as_percent_of_their_mean_size": 5.1}, "r²SCAN-D4 against ωB97M-V": {"on_each_member's_sign": {"agree": 3, "disagree": 0}, "on_each_pair's_order": {"agree": 2, "disagree": 0, "too_close_to_tell": 1}, "mean_difference": -0.25, "mean_absolute_difference_as_percent_of_the_mean_size": 2.8, "mean_absolute_difference_in_changes_between_members_as_percent_of_their_mean_size": 5.1}, "B2GP-PLYP-D3(BJ) against ωB97M-V": {"on_each_member's_sign": {"agree": 3, "disagree": 0}, "on_each_pair's_order": {"agree": 2, "disagree": 0, "too_close_to_tell": 1}, "mean_difference": 0.0633, "mean_absolute_difference_as_percent_of_the_mean_size": 0.7, "mean_absolute_difference_in_changes_between_members_as_percent_of_their_mean_size": 2.6}}}, {"quantity": "the threshold at 0 K of dissociative attachment, with the electron on what remains, in eV", "methods_and_checks": ["A threshold is the least energy that an electron has to bring for the parts at rest, with no barrier or resonance calculated, and a negative one means that the step gives out energy. Single points in PySCF, in a triple-zeta basis with diffuse functions (quadruple zeta for CCSD(T)), on ωB97X-D3(BJ) structures, with a shared spin–orbit shift and, unless the value is vertical, zero-point energy. A member may never have been made. Each ion has the lowest form that any start reached. Other isomers weren't searched for, and may lie lower. Thresholds of attachment aren't checked against measurements."], "members": [{"member": "e⁻ + YH(NEtMe)2 → YH(NEtMe)⁻ + NEtMe (X = H)", "ωB97M-V": 2.99, "PBE0-D3(BJ)": 2.9, "r²SCAN-D4": 2.88, "B2GP-PLYP-D3(BJ)": 3.02}, {"member": "e⁻ + Y(NH2)(NEtMe)2 → Y(NH2)(NEtMe)⁻ + NEtMe (X = NH2, amido)", "ωB97M-V": 2.86, "PBE0-D3(BJ)": 2.76, "r²SCAN-D4": 2.75, "B2GP-PLYP-D3(BJ)": 2.91}, {"member": "e⁻ + Y(NEtMe)2(OH) → Y(NEtMe)(OH)⁻ + NEtMe (X = OH, hydroxo)", "ωB97M-V": 2.8, "PBE0-D3(BJ)": 2.7, "r²SCAN-D4": 2.69, "B2GP-PLYP-D3(BJ)": 2.84}], "agreement": {"margin": 0.05, "all methods": {"on_each_member's_sign": {"agree": 3, "disagree": 0}, "on_each_pair's_order": {"agree": 3, "disagree": 0}}, "PBE0-D3(BJ) against ωB97M-V": {"on_each_member's_sign": {"agree": 3, "disagree": 0}, "on_each_pair's_order": {"agree": 3, "disagree": 0}, "mean_difference": -0.0967, "mean_absolute_difference_as_percent_of_the_mean_size": 3.4, "mean_absolute_difference_in_changes_between_members_as_percent_of_their_mean_size": 5.3}, "r²SCAN-D4 against ωB97M-V": {"on_each_member's_sign": {"agree": 3, "disagree": 0}, "on_each_pair's_order": {"agree": 3, "disagree": 0}, "mean_difference": -0.11, "mean_absolute_difference_as_percent_of_the_mean_size": 3.8, "mean_absolute_difference_in_changes_between_members_as_percent_of_their_mean_size": 0.0}, "B2GP-PLYP-D3(BJ) against ωB97M-V": {"on_each_member's_sign": {"agree": 3, "disagree": 0}, "on_each_pair's_order": {"agree": 3, "disagree": 0}, "mean_difference": 0.04, "mean_absolute_difference_as_percent_of_the_mean_size": 1.4, "mean_absolute_difference_in_changes_between_members_as_percent_of_their_mean_size": 10.5}}}]}